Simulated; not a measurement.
{"formula": "AgNiSbS3", "space_group": "P2_12_12_1", "property": "a calculation that gave no result", "of": {"calculation": "the study of a defect in DD-RSH-CAM", "settings": {"put": "N", "on": "S"}}, "method": {"name": "the study of a defect in DD-RSH-CAM, for the crystal as relaxed in r²SCAN", "program": "VASP 6.6.1"}, "notes": ["The remaining notes are on the crystal's structure and ground state.", "r²SCAN puts Cu's and Ag's filled d levels too high, so such a compound's gap is typically 0.6 to 1.1 eV too narrow, and can close."], "structure": {"cell": {"a": 5.075, "b": 7.727, "c": 13.024}, "sites": [["Ag", "4a", 0.0277, 0.1283, 0.4399], ["Ni", "4a", 0.018, 0.6125, 0.7445], ["Sb", "4a", -0.0054, 0.1524, 0.1333], ["S", "4a", 0.1638, 0.1246, 0.911], ["S", "4a", 0.1952, 0.3563, 0.7097], ["S", "4a", 0.2126, 0.6047, 0.8942]], "relaxed_in": "r²SCAN", "starting_structure": "a calculated one from the Open Quantum Materials Database"}, "ground_state": {"method": "r²SCAN", "program": "our DFT code", "energy_above_hull_meV_per_atom": 33, "magnetic_order": "none"}, "notes_on_the_results": {"notes": ["Not enough of the hybrid's runs finished soundly to give an energy."]}, "run_times": {"this_calculation": ["Our DFT code, r²SCAN DFPT permittivity and Born charges with their ground state (24 atoms, 80 k-points, further k-points of its own for the field's response): 2.3 min on 16 vCPUs (Intel Xeon).", "Our DFT code, RPA@r²SCAN dielectric matrix at one q-point with its ground state (24 atoms, 2 k-points, 2,131 empty bands, 100 eV screening cutoff): 2.7 min on 16 vCPUs (Intel Xeon).", "Our DFT code, DD-RSH-CAM single point (24 atoms, 30 k-points): 7.1 min on 32 vCPUs (Intel Xeon).", "Our DFT code, DD-RSH-CAM's screened stand-in single point with band energies (24 atoms, 30 k-points, bands at 7 k-points): 7.3 min on 32 vCPUs (Intel Xeon).", "Our DFT code, r²SCAN single point (24 atoms, 24 k-points): 36 s on 4 vCPUs (Intel Xeon).", "Our DFT code, HSE06 single point with band energies (24 atoms, 30 k-points, bands at 7 k-points): 3.8 min on 32 vCPUs (AMD EPYC).", "Our DFT code, r²SCAN single point with band energies (24 atoms, 48 k-points, bands at 4 k-points): 69 s on 4 vCPUs (Intel Xeon).", "Our DFT code, r²SCAN DFPT Γ-point phonons, permittivity and Born charges with their ground state (24 atoms, 80 k-points, further k-points of its own for the field's response): 9.6 min on 16 vCPUs (Intel Xeon).", "pydefect, finite-size charge corrections, 11 runs: 2 to 3 s each on 4 vCPUs, summing to 23 s."]}}